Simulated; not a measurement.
{"formula": "Cr2MoO8", "space_group": "Cmm2", "property": "band gap", "method": {"name": "HSE06, without phonons or spin–orbit coupling", "program": "dft", "known_error": "In our tests on 44 magnetic insulators of 3d metals, HSE06 missed the measured gap, mostly an edge of absorption, by 0.7 eV on average, and was usually too wide."}, "notes": ["Whether the gap is direct is judged in the zone of the magnetic cell, which is twice as large as the crystal's primitive cell and folds its bands.", "Excitations within a partly filled d shell can absorb light far below this gap.", "The remaining notes are on the crystal's structure and ground state.", "r²SCAN+U+rVV10 can choose the wrong magnetic order, or give one to a crystal that really has none."], "caution": "The crystal's structure or ground state is in some doubt; see the notes after the results.", "values": {"band_gap_eV": 2.57, "gap_type": "indirect", "least_direct_gap_eV": 2.6, "sizes_of_the_largest_moments_within_atomic_spheres_μB": {"Cr": 0.81, "O": 0.17}}, "structure": {"cell": {"a": 3.636, "b": 18.58, "c": 4.253}, "sites": [["Cr", "4e", 0, 0.1899, 0], ["Mo", "2a", 0, 0, 0.0661], ["O", "2a", 0, 0, 0.6685], ["O", "2b", 0, 0.5, 0.1741], ["O", "4e", 0, 0.101, 0.137], ["O", "4e", 0, 0.1872, 0.6364], ["O", "4e", 0, 0.2908, 0.0957]], "relaxed_in": "r²SCAN+U+rVV10 (U = 1 eV on Cr and 2.7 eV on Mo)", "starting_structure": "a calculated one from the Alexandria database"}, "ground_state": {"method": "r²SCAN+U+rVV10", "program": "dft", "energy_above_hull_meV_per_atom": 122, "band_gap_eV": 1.21, "magnetic_order": "antiferromagnetic"}, "notes_on_the_results": {"notes": ["The remaining notes are on the crystal's structure and ground state.", "Another structure of this formula, one from Alexandria in space group Cm, lies 25 meV per atom below the crystal."]}, "run_times": {"this_property": ["HSE06 single point with band energies (22 atoms, 30 k-points, bands at 10 k-points, spin-polarised): 56 s on 16 vCPUs (AMD EPYC)."]}}